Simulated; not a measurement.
{"formula": "EuAl2Se2S2", "space_group": "Cccm", "property": "effective masses", "method": {"name": "r²SCAN+rVV10 without spin–orbit coupling or phonons, as the bare bands' conductivity masses, averaged over each edge's carriers at 300 K", "program": "The DFT code and BoltzTraP2 26.3.1", "known_error": "We have no test on magnets or on bands as narrow as its holes', whose masses depend strongly on the functional, and whose real carriers often hop as small polarons."}, "notes": ["A carrier's mass is the harmonic mean over directions.", "The distance to the next band is the least at one k-point, among the states within 0.1 eV of the edge.", "A density-of-states mass is that of one band with both spins which would hold as many carriers.", "Spin–orbit coupling on its heavy atoms can change the masses markedly.", "The moments are held in their order, which a real crystal may have lost at 300 K. Another order, even of nearly the same energy, can halve or double a heavy mass.", "Values are capped at 50 mₑ. A heavier mass is only rough, and the interpolation's noise can make it far too light.", "r²SCAN+rVV10 puts europium's filled 4f states too high, so the holes here may be theirs where a real crystal's aren't.", "Coordinates of k are in the reciprocal axes of the conventional cell.", "The remaining notes are on the crystal's structure and ground state.", "r²SCAN can make the volume of a compound of divalent Eu 5% too small.", "r²SCAN puts europium's filled 4f states too high, so the real gap may be much wider than r²SCAN's.", "r²SCAN+rVV10 can choose the wrong magnetic order, or give one to a crystal that really has none."], "caution": "Some of these results are doubtful; see the notes after them.", "structure": {"cell": {"a": 6.085, "b": 10.509, "c": 10.647}, "sites": [["Eu", "4a", 0, 0, 0.25], ["Al", "8l", 0.0076, 0.2621, 0], ["Se", "8k", 0.25, 0.25, 0.3303], ["S", "8l", 0.2302, 0.0871, 0]], "relaxed_in": "r²SCAN+rVV10", "starting_structure": "a calculated one, made by putting other elements into a structure from the Materials Project or the Crystallography Open Database and relaxing it with the learned potential PET-OMat"}, "values": {"electron_mass_mₑ": 0.62, "electron_masses_by_direction_mₑ": {"along b": 0.46, "along a": 0.5, "along c": 1.6}, "electron_density_of_states_mass_mₑ": 0.47, "effective_density_of_conduction_states_at_300_K_per_cm3": 8e+18, "conduction_bottom_at": "Γ", "distance_to_the_next_conduction_band_of_its_spin_eV": 0.32, "distance_to_the_conduction_bottom_of_the_other_spin_eV": 0.38, "hole_mass_mₑ": "over 50", "hole_masses_by_direction_mₑ": {"along b": "over 50", "along c": "over 50", "along a": "over 50"}, "hole_density_of_states_mass_mₑ": 30, "effective_density_of_valence_states_at_300_K_per_cm3": 4.1e+21, "valence_top_at": "near k = (0.2, 1, 0)", "distance_to_the_next_valence_band_of_its_spin_eV": 0.0, "distance_to_the_valence_top_of_the_other_spin_eV": 2.44}, "ground_state": {"method": "r²SCAN+rVV10", "program": "dft", "energy_above_hull_meV_per_atom": 6, "magnetic_order": "ferromagnetic", "kind_of_order_is_decided_in_this_method": false}, "notes_on_the_results": {"notes": ["Holes, whose edge lies at a point near k = (0.2, 1, 0): 120 mₑ along b, 150 along c and 200 along a, with a harmonic mean of 150. Their density-of-states mass, that of one band with both spins which would hold as many carriers as all their valleys do, is 30.1 mₑ. At the edge's own wavevector, the next band of its spin lies 0.04 eV lower. Among the states within 0.1 eV of the edge, that vertical distance falls to zero. The other spin's edge lies about 2.44 eV lower.", "HSE06 puts the valence top at zone-boundary point k = (0, 1, 0), so the holes' masses may differ from these.", "The gap of these bands, 1.00 eV, is well under HSE06's, 3.09, so their edges may be other states than the real ones, or have other shapes.", "The remaining notes are on the crystal's structure and ground state.", "The magnetic order is undecided, since the lowest states are too close to rank with confidence.", "The gap depends on the order: in r²SCAN+rVV10 and on the same k-points, another state, with opposed spins and no net moment, has a gap that is 0.19 eV wider."]}, "run_times": {"this_property": ["r²SCAN+rVV10 single point with band energies, 7 runs (14 atoms, 120 k-points, spin-polarised): from 19 s (bands at 1 k-point) to 1.8 min (bands at 320 k-points) on 16 vCPUs, summing to 6.8 min.", "BoltzTraP2, band interpolation and Boltzmann transport (14 atoms, 17 bands, 303 irreducible k-points): 16 s on 4 vCPUs (Intel Xeon).", "Together these used 1.8 vCPU-hours."]}}